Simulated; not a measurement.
{"formula": "Sc2Zr2Rh3", "space_group": "R-3m", "property": "Bader charges", "method": {"name": "r²SCAN, with Bader's analysis of the density", "program": "our DFT code", "known_error": "In our tests on over 100 crystals, our DFT code's and VASP's mean charges of an element differed by 0.01 e in the median, and by about 0.3 e at most, in perchlorates, where our DFT code's match a calculation with all the electrons."}, "notes": ["Sites are numbered by element in the order of the structure's list, and are given only where an element's atoms differ by 0.05 e or more.", "A Bader charge is not an oxidation state: in a salt it's usually smaller, and in an alloy it also counts how the atoms share the space.", "Our own script averages the atoms' charges, and gives any maximum of the density on a bond between two like atoms of a non-metal or metalloid to those atoms.", "Electrons between the atoms, as in an electride, count as an atom's unless the density has a maximum there."], "structure": {"cell": {"a": 4.552, "c": 22.451}, "sites": [["Sc", "6c", 0, 0, 0.1288], ["Zr", "6c", 0, 0, 0.3796], ["Rh", "3a", 0, 0, 0], ["Rh", "6c", 0, 0, 0.2543]], "relaxed_in": "r²SCAN", "starting_structure": "a calculated one from the Alexandria database"}, "values": {"mean_charges_e": {"Sc": 1.49, "Zr": 1.56, "Rh": -2.03}, "charges_of_unlike_sites_e": {"Rh1": -1.52, "Rh2": -2.29}, "mean_basin_volumes_Å3": {"Sc": 12.4, "Zr": 14.3, "Rh": 26.9}}, "ground_state": {"method": "r²SCAN", "program": "our DFT code", "energy_above_hull_meV_per_atom": 58, "magnetic_order": "none"}, "run_times": {"this_property": ["Our DFT code, r²SCAN single point with Bader charges (7 atoms, 864 k-points): 23 s on 4 vCPUs (AMD EPYC)."]}}